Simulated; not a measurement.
{"formula": "RhPtZn3Sn2", "space_group": "P6_3/mmc", "property": "Bader charges", "method": {"name": "r²SCAN, with Bader's analysis of the density", "program": "our DFT code", "known_error": "In our tests on over 100 crystals, our DFT code's and VASP's mean charges of an element differed by 0.01 e in the median, and by about 0.3 e at most, in perchlorates, where our DFT code's match a calculation with all the electrons."}, "notes": ["A Bader charge is not an oxidation state: in a salt it's usually smaller, and in an alloy it also counts how the atoms share the space.", "Our own script averages the atoms' charges, and gives any maximum of the density on a bond between two like atoms of a non-metal or metalloid to those atoms.", "Electrons between the atoms, as in an electride, count as an atom's unless the density has a maximum there.", "The values leave out spin–orbit coupling."], "structure": {"cell": {"a": 4.285, "c": 15.635}, "sites": [["Rh", "2c", "1/3", "2/3", 0.25], ["Pt", "2a", 0, 0, 0], ["Zn", "2d", "1/3", "2/3", 0.75], ["Zn", "4e", 0, 0, 0.1697], ["Sn", "4f", "1/3", "2/3", 0.0762]], "relaxed_in": "r²SCAN", "starting_structure": "a calculated one, made by putting other elements into a structure from the Materials Project or the Crystallography Open Database and relaxing it with the learned potential PET-OMat"}, "values": {"mean_charges_e": {"Rh": -0.93, "Pt": -1.29, "Zn": 0.33, "Sn": 0.62}, "mean_basin_volumes_Å3": {"Rh": 18.8, "Pt": 24.0, "Zn": 13.6, "Sn": 20.4}}, "ground_state": {"method": "r²SCAN", "program": "our DFT code", "energy_above_hull_meV_per_atom": 10, "magnetic_order": "none"}, "run_times": {"this_property": ["Our DFT code, r²SCAN single point with Bader charges (14 atoms, 576 k-points): 35 s on 4 vCPUs (AMD EPYC)."]}}